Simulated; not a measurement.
{"material": "amorphous Al₀.₈Si₀.₂O₀.₉₇N₀.₄₂ on Si", "family": "amorphous insulators on silicon, germanium and other cubic channels", "design": {"channel": "Si", "host": "Al", "guest": "Si", "share": 0.2, "nitrogen": 0.3}, "what": "one periodic stack of amorphous Al₀.₈Si₀.₂O₀.₉₇N₀.₄₂ and Si(001), with two interfaces", "formula": "Al48N30O67Si100", "method": "A stack is periodic, with two abrupt interfaces on Si(001), and has no native oxide, interlayer, hydrogen or fixed charge. The insulator has just enough extra anions to take the electrons of the faces' cut bonds. The insulator was melted and quenched between the faces by the learned potential PET-MAD, with every mass set to 25 u, under restraints that keep the channel whole, its back bonds free of anions, the anions apart and the film unpolarised. Then r²SCAN relaxed it for up to about eight steps at one k-point, with the channel's inner planes held, and lined up the two sides by the potentials at their atoms. The insulator's edges are medians over 6 cells of the glass alone, which PET-MAD quenched and r²SCAN relaxed. They are from PBE0 with 1/ε∞ of exact exchange, in one snapshot of PET-MAD's zero-point and 300 K vibrations. The channel's edges are HSE06's at r²SCAN's lattice, with the valence edge raised as spin–orbit coupling raises r²SCAN's. The code is our DFT code, but for the channel's lattice and spin–orbit shift and the glass's ε∞, which are VASP's.", "check_against_measurements": {"summary": "This method failed its check, against internal photoemission from one group on 12 channels and photoemission from seven groups on silicon. Between channels, a change in the insulator's conduction edge over the channel's valence edge was 0.68 eV off (root mean square), where 0.5 was allowed and predicting no change gives 0.70. A change of insulator was 0.69 eV off for electrons, against 0.64, and 0.87 for holes, against 0.92. Without silica, both were about twice as far off as predicting no change. Against internal photoemission, the conduction edges of insulators other than silica lay 0.5 eV too low on silicon, on average, and 0.5 eV too high on germanium. Barriers for holes were 0.7 eV too high on average, and Al₂O₃'s and HfO₂'s on silicon 0.9 to 2.3 eV too high. Nine of the alloy channels weren't compared, SiGe among them. The channel's gap, which the barrier for electrons subtracts, is unchecked, as are the density, the permittivity and the bonds.", "properties": {}}, "caveats": ["The potential feels no long-range field, and it sets where the ions near the interface end up, and so the interface's dipole. Melting eight pairs again in r²SCAN moved their mean barriers by up to 0.7 eV, and the standard errors leave that out.", "A stack has a gap if r²SCAN gives it over 0.3 eV at its one k-point. The others are averaged in, and the mean is unsound if they are the majority.", "By our own rule, a cell is partly crystallised if its cations' strongest Bragg peak is over half a perfect crystal's. Glassy ones have 0.15 to 0.4 of it, and some lie between.", "The hybrid's gaps of these glasses can miss those of real films by about 2 eV either way. Silica's is 9.9 eV against a measured 8.9 (Afanas'ev and Stesmans, 2000)."], "why_null": "On silicon, melts by this potential put the conduction edges of Al₂O₃, AlN and ZrO₂ 0.9 to 1.7 eV below those from internal photoemission, so such melts' barriers are left null where the cations are mostly Al or mostly Zr.", "against_photoemission": "This very pair wasn't compared. In the check's Al₂O₃ on Si, the insulator's conduction edge over the channel's valence edge is 1.37 eV below the median of 4 series of measurements (whose values span 0.6 eV), and the barrier for holes is 1.87 eV above the median of 6 series of measurements (whose values span 1.0 eV). Nitrogen moves the valence edge, and this design may miss by another amount.", "this_stack": {"electron_barrier_ev": null, "hole_barrier_ev": null, "r2scan_gap_at_one_k_point_ev": 0.032}, "mean_of_all_stacks": {"electron_barrier_ev": null, "hole_barrier_ev": null, "percent_with_a_gap": 70.0}, "partly_crystallised": false, "strongest_bragg_peak_of_the_cations": 0.21, "mean_atom_of_the_channel_faces": {"bonds_to_insulator_anions": 1.875, "bonds_to_insulator_cations": 0.125, "bonds_along_the_face": 0.125, "share_with_under_four_bonds": 0.0}, "largest_force_left_ev_angstrom": 0.039, "quench_ps": 13.8, "structure_from_learned_potential": {"lattice_angstrom": [[10.88, 0.0, 0.0], [0.0, 10.88, 0.0], [0.0, 0.0, 30.867]], "sites_fractional": [["Si", 0.0191, 0.042, 0.4463], ["Si", 0.2305, 0.2409, 0.45], ["Si", 0.0207, 0.5178, 0.4442], ["Si", 0.223, 0.747, 0.4436], ["Si", 0.5279, 0.9973, 0.4427], ["Si", 0.6997, 0.217, 0.4447], ["Si", 0.5258, 0.535, 0.4388], ["Si", 0.7426, 0.7386, 0.4356], ["Si", 0.1294, 0.3749, 0.3999], ["Si", 0.3697, 0.1164, 0.4044], ["Si", 0.1178, 0.8887, 0.3994], ["Si", 0.3712, 0.6369, 0.3991], ["Si", 0.6164, 0.3723, 0.3978], ["Si", 0.8658, 0.1309, 0.4006], ["Si", 0.6366, 0.8802, 0.3922], ["Si", 0.8839, 0.6219, 0.3969], ["Si", 0.9966, 0.2532, 0.3552], ["Si", 0.251, 0.0002, 0.3542], ["Si", 0.0009, 0.7557, 0.3534], ["Si", 0.2525, 0.5022, 0.3544], ["Si", 0.4905, 0.2459, 0.3549], ["Si", 0.7596, 0.0063, 0.351], ["Si", 0.4988, 0.754, 0.3526], ["Si", 0.7502, 0.4951, 0.3539], ["Si", 0.125, 0.125, 0.3084], ["Si", 0.375, 0.375, 0.3084], ["Si", 0.125, 0.625, 0.3084], ["Si", 0.375, 0.875, 0.3084], ["Si", 0.625, 0.125, 0.3084], ["Si", 0.875, 0.375, 0.3084], ["Si", 0.625, 0.625, 0.3084], ["Si", 0.875, 0.875, 0.3084], ["Si", 0.0, 0.0, 0.2643], ["Si", 0.25, 0.25, 0.2643], ["Si", 0.0, 0.5, 0.2643], ["Si", 0.25, 0.75, 0.2643], ["Si", 0.5, 0.0, 0.2643], ["Si", 0.75, 0.25, 0.2643], ["Si", 0.5, 0.5, 0.2643], ["Si", 0.75, 0.75, 0.2643], ["Si", 0.125, 0.375, 0.2203], ["Si", 0.375, 0.125, 0.2203], ["Si", 0.125, 0.875, 0.2203], ["Si", 0.375, 0.625, 0.2203], ["Si", 0.625, 0.375, 0.2203], ["Si", 0.875, 0.125, 0.2203], ["Si", 0.625, 0.875, 0.2203], ["Si", 0.875, 0.625, 0.2203], ["Si", 0.0, 0.25, 0.1762], ["Si", 0.25, 0.0, 0.1762], ["Si", 0.0, 0.75, 0.1762], ["Si", 0.25, 0.5, 0.1762], ["Si", 0.5, 0.25, 0.1762], ["Si", 0.75, 0.0, 0.1762], ["Si", 0.5, 0.75, 0.1762], ["Si", 0.75, 0.5, 0.1762], ["Si", 0.125, 0.125, 0.1322], ["Si", 0.375, 0.375, 0.1322], ["Si", 0.125, 0.625, 0.1322], ["Si", 0.375, 0.875, 0.1322], ["Si", 0.625, 0.125, 0.1322], ["Si", 0.875, 0.375, 0.1322], ["Si", 0.625, 0.625, 0.1322], ["Si", 0.875, 0.875, 0.1322], ["Si", 0.0061, 0.9972, 0.088], ["Si", 0.2384, 0.2563, 0.0887], ["Si", 0.0006, 0.4996, 0.0852], ["Si", 0.2488, 0.7514, 0.0849], ["Si", 0.4997, 0.9967, 0.0874], ["Si", 0.7464, 0.2518, 0.0896], ["Si", 0.5036, 0.4971, 0.0896], ["Si", 0.7458, 0.753, 0.09], ["Si", 0.1252, 0.3773, 0.0379], ["Si", 0.3548, 0.1159, 0.0496], ["Si", 0.1191, 0.874, 0.0381], ["Si", 0.3875, 0.625, 0.0454], ["Si", 0.6245, 0.372, 0.0436], ["Si", 0.8688, 0.1202, 0.0502], ["Si", 0.6242, 0.8682, 0.0424], ["Si", 0.8633, 0.6276, 0.0457], ["Si", 0.9761, 0.2414, 0.0014], ["Si", 0.2708, 0.9809, 0.9947], ["Si", 0.9571, 0.7681, 0.9985], ["Si", 0.2886, 0.4908, 0.9975], ["Si", 0.46, 0.2617, 0.0112], ["Si", 0.7689, 0.9819, 0.0021], ["Si", 0.5543, 0.6963, 0.0008], ["Si", 0.7067, 0.5405, 0.002], ["Al", 0.5313, 0.1247, 0.5291], ["N", 0.9773, 0.8413, 0.8182], ["Al", 0.194, 0.2608, 0.6256], ["Al", 0.2913, 0.9718, 0.8027], ["O", 0.225, 0.049, 0.9477], ["Al", 0.4589, 0.8565, 0.9294], ["Si", 0.2635, 0.8462, 0.719], ["O", 0.3381, 0.7155, 0.7227], ["N", 0.5853, 0.5695, 0.6114], ["Al", 0.8358, 0.8649, 0.7852], ["Al", 0.728, 0.2247, 0.6663], ["Al", 0.524, 0.232, 0.7182], ["Al", 0.116, 0.5273, 0.8494], ["N", 0.8528, 0.8708, 0.9731], ["Al", 0.1037, 0.7637, 0.7843], ["N", 0.5001, 0.0023, 0.9046], ["O", 0.9776, 0.102, 0.7309], ["O", 0.381, 0.2739, 0.7018], ["O", 0.8251, 0.7483, 0.7484], ["Si", 0.5782, 0.8941, 0.6683], ["N", 0.4653, 0.9468, 0.6364], ["N", 0.7345, 0.4227, 0.5525], ["O", 0.3378, 0.6675, 0.6272], ["O", 0.0125, 0.6712, 0.9655], ["Al", 0.244, 0.5387, 0.6034], ["Al", 0.5616, 0.9818, 0.7687], ["N", 0.6175, 0.1193, 0.5832], ["Si", 0.7638, 0.6167, 0.7359], ["Al", 0.6767, 0.6475, 0.9], ["N", 0.844, 0.9606, 0.5702], ["N", 0.3922, 0.3799, 0.9837], ["O", 0.3527, 0.5122, 0.5594], ["N", 0.2251, 0.9792, 0.867], ["Si", 0.6982, 0.5624, 0.571], ["O", 0.7385, 0.9497, 0.8914], ["O", 0.7052, 0.9478, 0.8001], ["N", 0.711, 0.8872, 0.6362], ["N", 0.9309, 0.539, 0.8323], ["N", 0.083, 0.4507, 0.9038], ["Al", 0.6991, 0.6951, 0.6389], ["O", 0.332, 0.9552, 0.7455], ["Al", 0.6416, 0.3011, 0.5765], ["O", 0.2478, 0.8627, 0.6662], ["Al", 0.6129, 0.9836, 0.8542], ["Si", 0.0716, 0.2015, 0.5263], ["O", 0.03, 0.1088, 0.9812], ["Si", 0.9647, 0.1483, 0.6809], ["Al", 0.3988, 0.6159, 0.9216], ["O", 0.8554, 0.2724, 0.6992], ["Al", 0.3494, 0.8428, 0.6156], ["Al", 0.7643, 0.3611, 0.9317], ["Al", 0.0529, 0.9987, 0.8434], ["O", 0.9426, 0.2572, 0.5355], ["Al", 0.6029, 0.2597, 0.8095], ["N", 0.9719, 0.4906, 0.4953], ["O", 0.7122, 0.0767, 0.9678], ["O", 0.0247, 0.3291, 0.7793], ["Si", 0.8165, 0.4377, 0.8413], ["Si", 0.3295, 0.4085, 0.6896], ["O", 0.8345, 0.1096, 0.6506], ["O", 0.5982, 0.6472, 0.5371], ["O", 0.4219, 0.6209, 0.8033], ["O", 0.6605, 0.1488, 0.8487], ["O", 0.9595, 0.9679, 0.4852], ["N", 0.9907, 0.9648, 0.9044], ["Al", 0.3398, 0.0799, 0.894], ["Al", 0.1189, 0.906, 0.6367], ["Al", 0.964, 0.6935, 0.5892], ["O", 0.4994, 0.2857, 0.5432], ["Al", 0.8178, 0.2001, 0.8409], ["Al", 0.3983, 0.3963, 0.5199], ["O", 0.4581, 0.4981, 0.6838], ["O", 0.6418, 0.347, 0.7166], ["N", 0.7633, 0.3278, 0.8021], ["O", 0.2738, 0.4651, 0.7332], ["Al", 0.4421, 0.7666, 0.8296], ["O", 0.473, 0.4876, 0.4835], ["O", 0.8721, 0.5035, 0.7431], ["O", 0.8329, 0.7382, 0.8958], ["O", 0.6966, 0.5123, 0.8622], ["Al", 0.5729, 0.5546, 0.818], ["N", 0.5423, 0.7072, 0.9435], ["Al", 0.8791, 0.9502, 0.6294], ["O", 0.1292, 0.6316, 0.4638], ["O", 0.4972, 0.8743, 0.4778], ["Si", 0.8547, 0.8889, 0.9155], ["O", 0.6585, 0.3371, 0.6327], ["O", 0.3995, 0.7804, 0.562], ["Si", 0.0744, 0.0717, 0.9321], ["Al", 0.375, 0.8789, 0.5176], ["Al", 0.0626, 0.6146, 0.519], ["N", 0.4714, 0.9326, 0.8169], ["N", 0.1097, 0.686, 0.8796], ["N", 0.3767, 0.2403, 0.8863], ["O", 0.1053, 0.5944, 0.5765], ["O", 0.6219, 0.2872, 0.927], ["N", 0.1618, 0.1973, 0.5683], ["Al", 0.4652, 0.6303, 0.5746], ["O", 0.6097, 0.9015, 0.5474], ["N", 0.6004, 0.1127, 0.4727], ["Al", 0.2832, 0.5518, 0.7797], ["Al", 0.4916, 0.1073, 0.6291], ["N", 0.1223, 0.5995, 0.7883], ["Si", 0.9952, 0.3302, 0.9121], ["O", 0.598, 0.9336, 0.718], ["Al", 0.8876, 0.8768, 0.522], ["O", 0.2578, 0.4562, 0.83], ["Al", 0.6172, 0.7852, 0.5088], ["O", 0.9962, 0.8072, 0.6264], ["O", 0.6668, 0.5788, 0.7738], ["O", 0.075, 0.231, 0.6614], ["Al", 0.8553, 0.3801, 0.5152], ["Al", 0.2165, 0.8111, 0.87], ["O", 0.3668, 0.7585, 0.8887], ["Al", 0.4541, 0.3283, 0.9293], ["O", 0.584, 0.1459, 0.675], ["O", 0.0167, 0.0098, 0.6566], ["N", 0.8568, 0.3273, 0.8807], ["O", 0.1511, 0.0656, 0.7973], ["N", 0.8072, 0.6527, 0.5931], ["O", 0.9404, 0.1125, 0.8238], ["O", 0.6268, 0.6484, 0.4518], ["O", 0.286, 0.3159, 0.491], ["O", 0.5491, 0.1553, 0.7685], ["O", 0.7678, 0.8004, 0.4858], ["Al", 0.5927, 0.1195, 0.9346], ["Al", 0.0031, 0.4878, 0.7763], ["O", 0.2557, 0.8165, 0.4884], ["O", 0.5096, 0.39, 0.8184], ["Al", 0.3777, 0.378, 0.854], ["O", 0.4751, 0.1699, 0.9695], ["O", 0.1239, 0.8319, 0.7351], ["O", 0.0704, 0.1991, 0.9045], ["O", 0.2524, 0.8045, 0.8122], ["O", 0.7272, 0.5204, 0.9475], ["O", 0.385, 0.0385, 0.5336], ["O", 0.2219, 0.9341, 0.5917], ["O", 0.5469, 0.7459, 0.6702], ["N", 0.7227, 0.591, 0.6853], ["O", 0.3412, 0.1645, 0.6188], ["Al", 0.0378, 0.1691, 0.7769], ["Al", 0.9522, 0.7014, 0.8553], ["Al", 0.7931, 0.358, 0.7421], ["N", 0.2663, 0.592, 0.9567], ["Si", 0.6932, 0.9695, 0.5834], ["Al", 0.419, 0.6547, 0.6792], ["O", 0.9848, 0.7497, 0.5342], ["O", 0.443, 0.476, 0.8978], ["O", 0.7737, 0.3044, 0.4758], ["N", 0.1123, 0.1522, 0.4749], ["Al", 0.2762, 0.081, 0.5746], ["N", 0.249, 0.4147, 0.6422], ["Al", 0.6171, 0.4748, 0.6633], ["N", 0.9097, 0.3225, 0.9611], ["O", 0.374, 0.8855, 0.9772], ["O", 0.5813, 0.7001, 0.8544], ["Al", 0.1136, 0.5964, 0.9311]]}, "structure_after_r2scan": {"lattice_angstrom": [[10.88, 0.0, 0.0], [0.0, 10.88, 0.0], [0.0, 0.0, 30.867]], "sites_fractional": [["Si", 0.0236, 0.0402, 0.4449], ["Si", 0.237, 0.2384, 0.4487], ["Si", 0.0285, 0.5169, 0.443], ["Si", 0.2275, 0.7478, 0.4418], ["Si", 0.5358, 0.9986, 0.4417], ["Si", 0.7067, 0.2207, 0.443], ["Si", 0.5293, 0.5321, 0.4365], ["Si", 0.7459, 0.7365, 0.4348], ["Si", 0.1347, 0.3733, 0.3991], ["Si", 0.3744, 0.1141, 0.4042], ["Si", 0.1213, 0.8887, 0.3975], ["Si", 0.3742, 0.6369, 0.3975], ["Si", 0.6181, 0.3708, 0.395], ["Si", 0.8708, 0.1312, 0.3993], ["Si", 0.641, 0.8797, 0.3914], ["Si", 0.8892, 0.6214, 0.3967], ["Si", 0.9995, 0.2545, 0.3546], ["Si", 0.254, 0.0017, 0.3536], ["Si", 0.0022, 0.7559, 0.3528], ["Si", 0.2539, 0.5028, 0.3537], ["Si", 0.4914, 0.2441, 0.3541], ["Si", 0.7615, 0.0075, 0.3506], ["Si", 0.5015, 0.7554, 0.3522], ["Si", 0.7525, 0.4967, 0.3537], ["Si", 0.125, 0.125, 0.3084], ["Si", 0.375, 0.375, 0.3084], ["Si", 0.125, 0.625, 0.3084], ["Si", 0.375, 0.875, 0.3084], ["Si", 0.625, 0.125, 0.3084], ["Si", 0.875, 0.375, 0.3084], ["Si", 0.625, 0.625, 0.3084], ["Si", 0.875, 0.875, 0.3084], ["Si", 0.0, 0.0, 0.2643], ["Si", 0.25, 0.25, 0.2643], ["Si", 0.0, 0.5, 0.2643], ["Si", 0.25, 0.75, 0.2643], ["Si", 0.5, 0.0, 0.2643], ["Si", 0.75, 0.25, 0.2643], ["Si", 0.5, 0.5, 0.2643], ["Si", 0.75, 0.75, 0.2643], ["Si", 0.125, 0.375, 0.2203], ["Si", 0.375, 0.125, 0.2203], ["Si", 0.125, 0.875, 0.2203], ["Si", 0.375, 0.625, 0.2203], ["Si", 0.625, 0.375, 0.2203], ["Si", 0.875, 0.125, 0.2203], ["Si", 0.625, 0.875, 0.2203], ["Si", 0.875, 0.625, 0.2203], ["Si", 0.0, 0.25, 0.1762], ["Si", 0.25, 0.0, 0.1762], ["Si", 0.0, 0.75, 0.1762], ["Si", 0.25, 0.5, 0.1762], ["Si", 0.5, 0.25, 0.1762], ["Si", 0.75, 0.0, 0.1762], ["Si", 0.5, 0.75, 0.1762], ["Si", 0.75, 0.5, 0.1762], ["Si", 0.125, 0.125, 0.1322], ["Si", 0.375, 0.375, 0.1322], ["Si", 0.125, 0.625, 0.1322], ["Si", 0.375, 0.875, 0.1322], ["Si", 0.625, 0.125, 0.1322], ["Si", 0.875, 0.375, 0.1322], ["Si", 0.625, 0.625, 0.1322], ["Si", 0.875, 0.875, 0.1322], ["Si", 0.0074, 0.9962, 0.0877], ["Si", 0.2412, 0.2536, 0.0882], ["Si", 0.0022, 0.4986, 0.0852], ["Si", 0.2496, 0.7507, 0.0847], ["Si", 0.5014, 0.9948, 0.0872], ["Si", 0.748, 0.2501, 0.0894], ["Si", 0.5042, 0.4952, 0.089], ["Si", 0.7475, 0.7515, 0.0894], ["Si", 0.1266, 0.3743, 0.0377], ["Si", 0.3576, 0.1127, 0.0489], ["Si", 0.1207, 0.8727, 0.0371], ["Si", 0.3886, 0.625, 0.0445], ["Si", 0.6268, 0.3707, 0.0428], ["Si", 0.869, 0.1177, 0.0496], ["Si", 0.6258, 0.8674, 0.0412], ["Si", 0.866, 0.6255, 0.045], ["Si", 0.9799, 0.2373, 0.0013], ["Si", 0.2734, 0.979, 0.9939], ["Si", 0.9599, 0.765, 0.9974], ["Si", 0.2908, 0.487, 0.9966], ["Si", 0.4637, 0.2588, 0.0106], ["Si", 0.7713, 0.9802, 0.0004], ["Si", 0.5571, 0.6941, 0.0002], ["Si", 0.7097, 0.5393, 0.0015], ["Al", 0.5421, 0.1259, 0.5282], ["N", 0.9851, 0.8362, 0.8165], ["Al", 0.209, 0.2635, 0.6243], ["Al", 0.297, 0.9698, 0.8017], ["O", 0.2278, 0.0462, 0.9464], ["Al", 0.4632, 0.8539, 0.9288], ["Si", 0.2714, 0.8457, 0.7173], ["O", 0.3513, 0.7188, 0.7195], ["N", 0.595, 0.5715, 0.6079], ["Al", 0.8419, 0.8594, 0.7849], ["Al", 0.7413, 0.2334, 0.6675], ["Al", 0.5418, 0.2267, 0.7172], ["Al", 0.1223, 0.5222, 0.8491], ["N", 0.8564, 0.8683, 0.9721], ["Al", 0.1127, 0.7586, 0.7827], ["N", 0.5039, 0.9989, 0.9033], ["O", 0.9801, 0.0993, 0.7281], ["O", 0.4023, 0.2741, 0.6979], ["O", 0.8283, 0.7454, 0.7474], ["Si", 0.5876, 0.9001, 0.666], ["N", 0.4765, 0.9532, 0.633], ["N", 0.7432, 0.4256, 0.5501], ["O", 0.3504, 0.6694, 0.6242], ["O", 0.0152, 0.67, 0.9635], ["Al", 0.2543, 0.5409, 0.6023], ["Al", 0.5696, 0.9779, 0.7681], ["N", 0.6296, 0.1267, 0.5812], ["Si", 0.7677, 0.6133, 0.7343], ["Al", 0.6812, 0.6444, 0.8989], ["N", 0.8549, 0.9653, 0.5682], ["N", 0.3942, 0.3764, 0.9831], ["O", 0.3593, 0.5151, 0.5568], ["N", 0.2297, 0.977, 0.8645], ["Si", 0.707, 0.5663, 0.5681], ["O", 0.743, 0.9429, 0.8895], ["O", 0.7125, 0.9442, 0.7987], ["N", 0.7217, 0.8939, 0.634], ["N", 0.9382, 0.534, 0.8314], ["N", 0.0884, 0.4478, 0.9034], ["Al", 0.7092, 0.7011, 0.6367], ["O", 0.3343, 0.9565, 0.744], ["Al", 0.6506, 0.3054, 0.5755], ["O", 0.2583, 0.8657, 0.6641], ["Al", 0.6166, 0.9795, 0.8534], ["Si", 0.0754, 0.1985, 0.5249], ["O", 0.0329, 0.106, 0.9804], ["Si", 0.9762, 0.1541, 0.6784], ["Al", 0.4044, 0.6129, 0.9208], ["O", 0.8813, 0.2814, 0.694], ["Al", 0.3611, 0.8466, 0.6142], ["Al", 0.7683, 0.358, 0.9322], ["Al", 0.0584, 0.9959, 0.8422], ["O", 0.9424, 0.2483, 0.5305], ["Al", 0.6103, 0.2567, 0.8087], ["N", 0.9825, 0.4883, 0.4941], ["O", 0.7174, 0.0734, 0.965], ["O", 0.0073, 0.3249, 0.7718], ["Si", 0.8223, 0.4336, 0.8413], ["Si", 0.3469, 0.4085, 0.6878], ["O", 0.8452, 0.1161, 0.6482], ["O", 0.6054, 0.6508, 0.5339], ["O", 0.4253, 0.6161, 0.8026], ["O", 0.6653, 0.1444, 0.8479], ["O", 0.9623, 0.961, 0.4818], ["N", 0.9945, 0.962, 0.9029], ["Al", 0.3434, 0.0762, 0.8929], ["Al", 0.1295, 0.9093, 0.6348], ["Al", 0.973, 0.6962, 0.5879], ["O", 0.5097, 0.2884, 0.5409], ["Al", 0.8224, 0.1959, 0.8417], ["Al", 0.405, 0.3965, 0.5187], ["O", 0.4735, 0.5003, 0.6814], ["O", 0.6709, 0.3287, 0.7164], ["N", 0.7707, 0.3237, 0.8025], ["O", 0.2909, 0.4611, 0.7318], ["Al", 0.4461, 0.763, 0.8285], ["O", 0.478, 0.4861, 0.4813], ["O", 0.8765, 0.5041, 0.7421], ["O", 0.8382, 0.734, 0.8946], ["O", 0.7027, 0.5104, 0.8606], ["Al", 0.5785, 0.5521, 0.8165], ["N", 0.5467, 0.7046, 0.9424], ["Al", 0.8903, 0.9566, 0.6278], ["O", 0.1353, 0.6324, 0.4618], ["O", 0.505, 0.8772, 0.4767], ["Si", 0.859, 0.8854, 0.9146], ["O", 0.6686, 0.3408, 0.6315], ["O", 0.4119, 0.7848, 0.5594], ["Si", 0.0769, 0.0685, 0.9315], ["Al", 0.38, 0.8834, 0.516], ["Al", 0.0703, 0.6127, 0.5184], ["N", 0.4772, 0.9282, 0.8154], ["N", 0.1173, 0.6812, 0.8779], ["N", 0.3825, 0.2358, 0.885], ["O", 0.1139, 0.5948, 0.5753], ["O", 0.6261, 0.2853, 0.9256], ["N", 0.1685, 0.2005, 0.5661], ["Al", 0.4723, 0.6329, 0.5729], ["O", 0.6198, 0.9172, 0.5454], ["N", 0.6094, 0.1158, 0.4703], ["Al", 0.2902, 0.5416, 0.7798], ["Al", 0.5033, 0.1139, 0.6276], ["N", 0.1307, 0.5935, 0.7862], ["Si", 0.9998, 0.3279, 0.9126], ["O", 0.6017, 0.9325, 0.7164], ["Al", 0.895, 0.8751, 0.5214], ["O", 0.2607, 0.4456, 0.8288], ["Al", 0.6232, 0.795, 0.5106], ["O", 0.0069, 0.8111, 0.624], ["O", 0.6657, 0.5774, 0.7706], ["O", 0.094, 0.23, 0.6602], ["Al", 0.8628, 0.3803, 0.5132], ["Al", 0.2223, 0.8083, 0.8685], ["O", 0.372, 0.7557, 0.8875], ["Al", 0.4575, 0.3231, 0.9287], ["O", 0.5995, 0.1442, 0.6725], ["O", 0.0283, 0.015, 0.6536], ["N", 0.8623, 0.3245, 0.8809], ["O", 0.1551, 0.0651, 0.7952], ["N", 0.8144, 0.6596, 0.5893], ["O", 0.9444, 0.1095, 0.8223], ["O", 0.6338, 0.6398, 0.4462], ["O", 0.2947, 0.3157, 0.4884], ["O", 0.5568, 0.1511, 0.7677], ["O", 0.7704, 0.799, 0.4845], ["Al", 0.5956, 0.1178, 0.9331], ["Al", 0.0059, 0.4893, 0.7758], ["O", 0.2638, 0.8199, 0.4855], ["O", 0.5155, 0.3868, 0.8169], ["Al", 0.3846, 0.3732, 0.8531], ["O", 0.4792, 0.1693, 0.9682], ["O", 0.1319, 0.8236, 0.7326], ["O", 0.0733, 0.1965, 0.9041], ["O", 0.259, 0.8015, 0.8107], ["O", 0.7309, 0.5181, 0.9469], ["O", 0.3927, 0.0434, 0.5304], ["O", 0.2331, 0.9371, 0.5892], ["O", 0.557, 0.7508, 0.6648], ["N", 0.7332, 0.5943, 0.6823], ["O", 0.3541, 0.1708, 0.6147], ["Al", 0.0379, 0.1628, 0.775], ["Al", 0.9591, 0.6982, 0.8549], ["Al", 0.8277, 0.3454, 0.7435], ["N", 0.2712, 0.5887, 0.9557], ["Si", 0.7053, 0.9791, 0.5826], ["Al", 0.4329, 0.6571, 0.6772], ["O", 0.9944, 0.7491, 0.5321], ["O", 0.4461, 0.4721, 0.8971], ["O", 0.7823, 0.3172, 0.4703], ["N", 0.1179, 0.1493, 0.4728], ["Al", 0.2857, 0.085, 0.5722], ["N", 0.2649, 0.4167, 0.6405], ["Al", 0.6294, 0.4805, 0.6592], ["N", 0.9139, 0.3195, 0.9611], ["O", 0.3748, 0.8828, 0.9757], ["O", 0.586, 0.6958, 0.8529], ["Al", 0.1181, 0.5949, 0.9303]]}, "definitions": "The barrier for holes is the channel's valence edge less the insulator's, and that for electrons is the insulator's conduction edge less the channel's. By our own rule, the glass's valence edge passes over one filled level for every 20 anions, which in oxides usually puts it 0.2 to 0.7 eV under the highest, and with nitrogen can put it further. Its conduction edge passes over up to as many empty levels that are spread over fewer than ten atoms.", "run_times": ["r²SCAN and HSE06 on the channel's crystal in our DFT code (8 atoms): 26 s on 16 vCPUs (Intel Xeon).", "melt, quench and vibrations of the glass with PET-MAD, 6 runs (127 atoms): 1,505 to 2,962 s each on 4 vCPUs (AMD EPYC, Intel Xeon).", "r²SCAN relaxation of the glass in our DFT code, 6 runs (127 atoms): 155 to 329 s each on 16 vCPUs (Intel Xeon).", "levels of the glass in our DFT code, once with HSE06 and twice with dielectric-dependent PBE0, 6 runs (127 atoms): 204 to 456 s each on 16 vCPUs (Intel Xeon).", "melt and quench of the insulator on the channel with PET-MAD, 10 runs (245 atoms): 683 to 1,136 s each on 16 vCPUs (AMD EPYC, Intel Xeon).", "r²SCAN relaxation of the stack in our DFT code, 10 runs (245 atoms): 133 to 313 s each on 16 vCPUs (Intel Xeon)."]}